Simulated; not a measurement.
{"series": "V on Y's site in different crystals", "what_changes": "the host, in order of its band gap", "about": "These values are gathered from the members' own records, and the series may have further members that aren't given here. A pair of members is compared in the methods that have both. The methods disagree on it if two put it in opposite orders, each by more than any stated margin, and it's otherwise too close to tell if one is within that margin. Signs are counted likewise. A percentage is null where the mean size is within the margin. Agreement between methods doesn't show that they're right.", "quantities": [{"quantity": "the donor level, at which it stops being positive, in eV below the conduction-band bottom", "methods_and_checks": ["Each member is one guest atom in a supercell at one k-point, corrected for the cell's size, and usually by a larger cell in r²SCAN, which in narrow gaps has four. With VASP its structures were searched for in PBEsol and relaxed in r²SCAN, with rVV10 where that is named. The hybrids HSE06 and DD-RSH-CAM, in our DFT code, start mainly from those and from each other's, and r²SCAN's levels are set against HSE06's band edges, so the three aren't independent. Spin–orbit coupling is left out. Where an element has several sites, members may be on different ones. A value that isn't settled is left out, and the members' own records have further doubts. On 104 measured levels r²SCAN was 14% of the gap off on average, which passed our mark. It missed on 3d metals on a site and in Ge. On 105 measured levels HSE06 was 13% of the gap off on average, which passed our mark. It missed on 3d metals on a site, on interstitials and in Ge. On 98 measured levels DD-RSH-CAM was 16% of the gap off on average, which passed our mark. It missed on 3d metals on a site, on interstitials, in Ge, on single acceptors, on interstitial hydrogen and on 3d metals. The tests of the method as it's run here weren't blind: the calculation, and our rules for which values count, were refined after results on those cases had been seen, though nothing was fitted to them. In earlier blind tests against measurement, all three passed our mark on hydrogen and missed it on single donors, and r²SCAN passed it on 3d metals and missed it on single acceptors. A level in the gap is never negative, so the tally of signs says nothing here."], "members": [{"member": "YAl3N4 (Cm)", "r²SCAN": 1.02, "HSE06": 1.31, "DD-RSH-CAM": 1.84}, {"member": "Y2O3 (Ia-3)", "r²SCAN": 2.72, "HSE06": 3.0, "DD-RSH-CAM": 4.12}, {"member": "Y3Al5O12 (Ia-3d)", "note": "It was also given starting structures that our other runs suggested, which other members may have lacked.", "r²SCAN": 4.06, "HSE06": 4.46, "DD-RSH-CAM": 5.84}, {"member": "YOF (R-3m)", "r²SCAN": 3.46, "HSE06": 3.57, "DD-RSH-CAM": 4.79}], "agreement": {"margin": 0.05, "all methods": {"on_each_member's_sign": {"agree": 4, "disagree": 0}, "on_each_pair's_order": {"agree": 6, "disagree": 0}}, "HSE06 against r²SCAN": {"on_each_member's_sign": {"agree": 4, "disagree": 0}, "on_each_pair's_order": {"agree": 6, "disagree": 0}, "mean_difference": 0.27, "mean_absolute_difference_as_percent_of_the_mean_size": 9.6, "mean_absolute_difference_in_changes_between_members_as_percent_of_their_mean_size": 8.9}, "DD-RSH-CAM against r²SCAN": {"on_each_member's_sign": {"agree": 4, "disagree": 0}, "on_each_pair's_order": {"agree": 6, "disagree": 0}, "mean_difference": 1.33, "mean_absolute_difference_as_percent_of_the_mean_size": 47.3, "mean_absolute_difference_in_changes_between_members_as_percent_of_their_mean_size": 29.9}}}, {"quantity": "the acceptor level, at which it turns negative, in eV above the valence-band top", "methods_and_checks": ["Each member is one guest atom in a supercell at one k-point, corrected for the cell's size, and usually by a larger cell in r²SCAN, which in narrow gaps has four. With VASP its structures were searched for in PBEsol and relaxed in r²SCAN, with rVV10 where that is named. The hybrids HSE06 and DD-RSH-CAM, in our DFT code, start mainly from those and from each other's, and r²SCAN's levels are set against HSE06's band edges, so the three aren't independent. Spin–orbit coupling is left out. Where an element has several sites, members may be on different ones. A value that isn't settled is left out, and the members' own records have further doubts. On 104 measured levels r²SCAN was 14% of the gap off on average, which passed our mark. It missed on 3d metals on a site and in Ge. On 105 measured levels HSE06 was 13% of the gap off on average, which passed our mark. It missed on 3d metals on a site, on interstitials and in Ge. On 98 measured levels DD-RSH-CAM was 16% of the gap off on average, which passed our mark. It missed on 3d metals on a site, on interstitials, in Ge, on single acceptors, on interstitial hydrogen and on 3d metals. The tests of the method as it's run here weren't blind: the calculation, and our rules for which values count, were refined after results on those cases had been seen, though nothing was fitted to them. In earlier blind tests against measurement, all three passed our mark on hydrogen and missed it on single donors, and r²SCAN passed it on 3d metals and missed it on single acceptors. A level in the gap is never negative, so the tally of signs says nothing here."], "members": [{"member": "YAl3N4 (Cm)", "note": "None was found in each method."}, {"member": "Y2O3 (Ia-3)", "r²SCAN": 4.39, "HSE06": 4.29, "DD-RSH-CAM": 5.16}, {"member": "Y3Al5O12 (Ia-3d)", "note": "It was also given starting structures that our other runs suggested, which other members may have lacked.", "r²SCAN": 4.57, "HSE06": 4.41, "DD-RSH-CAM": 5.35}, {"member": "YOF (R-3m)", "r²SCAN": 4.86, "HSE06": 4.83, "DD-RSH-CAM": 5.78}], "agreement": {"margin": 0.05, "all methods": {"on_each_member's_sign": {"agree": 3, "disagree": 0}, "on_each_pair's_order": {"agree": 3, "disagree": 0}}, "HSE06 against r²SCAN": {"on_each_member's_sign": {"agree": 3, "disagree": 0}, "on_each_pair's_order": {"agree": 3, "disagree": 0}, "mean_difference": -0.0967, "mean_absolute_difference_as_percent_of_the_mean_size": 2.1, "mean_absolute_difference_in_changes_between_members_as_percent_of_their_mean_size": 27.7}, "DD-RSH-CAM against r²SCAN": {"on_each_member's_sign": {"agree": 3, "disagree": 0}, "on_each_pair's_order": {"agree": 3, "disagree": 0}, "mean_difference": 0.823, "mean_absolute_difference_as_percent_of_the_mean_size": 17.9, "mean_absolute_difference_in_changes_between_members_as_percent_of_their_mean_size": 31.9}}}, {"quantity": "formation energy from the elements at 0 K, with the Fermi level in mid-gap, in eV", "methods_and_checks": ["The guest comes from its element at 0 K, and any atom that it replaces returns to its own, so no compound limits their chemical potentials. The Fermi level is in the middle of HSE06's gap, and each method has its own lowest charge there. The elements have r²SCAN's structures and magnetic orders in each method, but for weak moments and moves worth under 0.05 eV, and any change that r²SCAN found in a larger supercell is added in each. Unless it's noted otherwise, the r²SCAN and rev-vdW-DF2 values are VASP's, shifted by our DFT code's difference from it on single points in r²SCAN. The HSE06 value comes from the same code and supercells as its levels, with no dispersion forces. The rev-vdW-DF2 value comes from single points in VASP on r²SCAN's structures and spins, at each charge within 0.5 eV of the lowest in r²SCAN. HSE06's and rev-vdW-DF2's formation energies haven't been checked against measurements."], "members": [{"member": "YAl3N4 (Cm)", "note": "HSE06's value rests on elemental V and Y, and a hybrid is poorly suited to a metal with partly filled d bands.", "r²SCAN": -0.44, "HSE06": -0.77, "rev-vdW-DF2": -0.13}, {"member": "Y2O3 (Ia-3)", "note": "The charge in mid-gap is +1 in r²SCAN, 0 in HSE06, +1 in rev-vdW-DF2. HSE06's value rests on elemental V and Y, and a hybrid is poorly suited to a metal with partly filled d bands.", "r²SCAN": 3.82, "HSE06": 3.29, "rev-vdW-DF2": 4.07}, {"member": "Y3Al5O12 (Ia-3d)", "note": "HSE06's value rests on elemental V and Y, and a hybrid is poorly suited to a metal with partly filled d bands. It was also given starting structures that our other runs suggested, which other members may have lacked.", "r²SCAN": 4.5, "HSE06": 3.73, "rev-vdW-DF2": 4.97}, {"member": "YOF (R-3m)", "note": "The charge in mid-gap is 0 in r²SCAN, 0 in HSE06, +1 in rev-vdW-DF2. HSE06's value rests on elemental V and Y, and a hybrid is poorly suited to a metal with partly filled d bands.", "r²SCAN": 4.5, "HSE06": 3.67, "rev-vdW-DF2": 4.89}], "agreement": {"margin": 0.1, "all methods": {"on_each_member's_sign": {"agree": 4, "disagree": 0}, "on_each_pair's_order": {"agree": 5, "disagree": 0, "too_close_to_tell": 1}}, "HSE06 against r²SCAN": {"on_each_member's_sign": {"agree": 4, "disagree": 0}, "on_each_pair's_order": {"agree": 5, "disagree": 0, "too_close_to_tell": 1}, "mean_difference": -0.615, "mean_absolute_difference_as_percent_of_the_mean_size": 18.6, "mean_absolute_difference_in_changes_between_members_as_percent_of_their_mean_size": 11.2}, "rev-vdW-DF2 against r²SCAN": {"on_each_member's_sign": {"agree": 4, "disagree": 0}, "on_each_pair's_order": {"agree": 5, "disagree": 0, "too_close_to_tell": 1}, "mean_difference": 0.355, "mean_absolute_difference_as_percent_of_the_mean_size": 10.7, "mean_absolute_difference_in_changes_between_members_as_percent_of_their_mean_size": 4.8}}}]}